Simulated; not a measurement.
{"formula": "C12H24CdCl6N4O2", "space_group": "P-1", "property": "relaxed structure and formation energy", "method": {"name": "r²SCAN+rVV10", "program": "dft", "known_error": "On molecular and organic crystals with hydrogen in our tests, none with a Hubbard U, it put 14 formation energies 0.1 eV per atom below their measured enthalpies, and made volumes 5% too small, on average. Its competing phases and elements may have used any of our builds. Put on one zero, their energies agreed within 0.13 meV per atom in nine of ten, but about one magnetic run in fifty ended in another state."}, "notes": ["The hull is built from a list of measured and predicted phases of these elements, in the same method. Most of those were relaxed by a learned potential and then loosely by DFT, which in a few left the potential's cell as it was.", "The formation energy leaves out zero-point energy, which matters with so much hydrogen, and in our tests those of compounds rich in N–H bonds lay 0.06 to 0.19 eV per atom below their measured enthalpies.", "The cohesive energy is relative to free atoms, and not to free molecules.", "An organic compound can lie far above the hull and still keep, since its bonds change only over high barriers.", "The groups are judged by their atoms' distances, and leave out bonds to metals.", "A label such as N1 counts that element's sites, in the structure's order.", "The formation energy is relative to N₂ molecules, H₂ molecules, hcp Cd, graphite, O₂ molecules and Cl₂ molecules.", "Our list of phases has no other structure of this formula, so none was compared.", "In a crystal of molecules, the gap in r²SCAN+rVV10 was typically 35 to 45% narrower than by G₀W₀ in our tests."], "structure": {"cell": {"a": 7.639, "b": 7.713, "c": 9.593, "alpha": 79.98, "beta": 81.28, "gamma": 66.93}, "sites": [["N", "2i", 0.2709, 0.3537, 0.9524], ["N", "2i", 0.3914, 0.8497, 0.4543], ["H", "2i", 0.0307, 0.0049, 0.6348], ["H", "2i", 0.0688, 0.1832, 0.6372], ["H", "2i", 0.1546, 0.5724, 0.6299], ["H", "2i", 0.1515, 0.3581, 0.9109], ["H", "2i", 0.2163, 0.4464, 0.3951], ["H", "2i", 0.2239, 0.4281, 0.0393], ["H", "2i", 0.2642, 0.9616, 0.4833], ["H", "2i", 0.3147, 0.5913, 0.8363], ["H", "2i", 0.3102, 0.8654, 0.2555], ["H", "2i", 0.3482, 0.2138, 0.9869], ["H", "2i", 0.474, 0.6027, 0.1113], ["H", "2i", 0.5243, 0.172, 0.3463], ["Cd", "1a", 0, 0, 0], ["C", "2i", 0.283, 0.4507, 0.6058], ["C", "2i", 0.3161, 0.3816, 0.4757], ["C", "2i", 0.389, 0.4375, 0.8462], ["C", "2i", 0.4168, 0.3656, 0.7058], ["C", "2i", 0.4201, 0.7885, 0.3273], ["C", "2i", 0.4833, 0.2307, 0.4469], ["O", "2i", 0.0699, 0.1005, 0.5711], ["Cl", "2i", 0.0504, 0.1748, 0.1964], ["Cl", "2i", 0.093, 0.6624, 0.1693], ["Cl", "2i", 0.3535, 0.9232, 0.8946]], "relaxed_in": "r²SCAN+rVV10", "before_relaxation": {"source": "a measured one from the Crystallography Open Database", "space_group": "P-1", "cell": {"a": 7.707, "b": 7.784, "c": 9.601, "alpha": 81.52, "beta": 82.72, "gamma": 66.73}, "sites": [["N", "2i", 0.2718, 0.346, 0.9537], ["N", "2i", 0.4038, 0.8415, 0.4567], ["H", "2i", 0.045, 0.01, 0.626], ["H", "2i", 0.086, 0.156, 0.6317], ["H", "2i", 0.1626, 0.5601, 0.63], ["H", "2i", 0.1719, 0.3506, 0.9142], ["H", "2i", 0.2159, 0.4498, 0.407], ["H", "2i", 0.2335, 0.4076, 0.0298], ["H", "2i", 0.306, 0.931, 0.4764], ["H", "2i", 0.3146, 0.5732, 0.8428], ["H", "2i", 0.3396, 0.8499, 0.2605], ["H", "2i", 0.3446, 0.2271, 0.9784], ["H", "2i", 0.4924, 0.5963, 0.1143], ["H", "2i", 0.497, 0.1986, 0.3541], ["Cd", "1a", 0, 0, 0], ["C", "2i", 0.2749, 0.4559, 0.6078], ["C", "2i", 0.3068, 0.3914, 0.4752], ["C", "2i", 0.382, 0.4348, 0.8508], ["C", "2i", 0.408, 0.3672, 0.7077], ["C", "2i", 0.4308, 0.7853, 0.3276], ["C", "2i", 0.4715, 0.2423, 0.4448], ["O", "2i", 0.0846, 0.0894, 0.5761], ["Cl", "2i", 0.0597, 0.1682, 0.1972], ["Cl", "2i", 0.098, 0.6664, 0.1639], ["Cl", "2i", 0.3478, 0.9209, 0.8939]]}}, "values": {"formation_energy_eV_per_atom": -0.458, "energy_above_hull_meV_per_atom": 133, "cohesive_energy_eV_per_atom": 4.19, "band_gap_eV": 2.95, "gap_is_direct": false, "least_direct_gap_eV": 2.97, "density_g_per_cm3": 1.89, "volume_Å3_per_atom": 10.41, "magnetic_order": "none", "covalent_groups_of_non_metals_per_formula_unit": {"C6H10N2": 2, "H2O": 2}, "dimensions_of_bonding": 0, "is_polar": false, "nearest_neighbours_Å": {"H–O": 0.97, "N–H": 1.03, "H–C": 1.08, "C–C": 1.38, "H–Cl": 2.12, "Cd–Cl": 2.61}, "neighbours": {"N1": "3 H (2 at 1.03 and 1 at 1.04 Å) and 1 C at 1.49 Å", "N2": "1 H at 1.05 Å and 2 C at 1.34 Å (C–N–C 123°)", "H1": "1 O at 0.98 Å, facing 1 Cl at 2.12 Å (O–H···Cl 169°)", "H2": "1 O at 0.97 Å, facing 1 Cl at 2.30 Å (O–H···Cl 146°)", "H3, H5, H8, H9, H11 and H12": "1 C at 1.08 to 1.09 Å", "H4 and H6": "1 N at 1.03 to 1.04 Å, facing 1 Cl at 2.19 Å (N–H···Cl 161 to 174°)", "H7": "1 N at 1.05 Å, facing 1 O at 1.66 Å (N–H···O 164°)", "H10": "1 N at 1.03 Å, facing 1 Cl at 2.47 Å (N–H···Cl 129°)", "Cd": "6 Cl (2 at 2.61, 2 at 2.65 and 2 at 2.71 Å) [CdCl₆ octahedron]", "C1 and C2": "1 H at 1.08 to 1.09 Å and 2 C at 1.38 to 1.40 Å (C–C–C 119 to 120°)", "C3": "2 H at 1.09 Å (110° apart), 1 N at 1.49 Å and 1 C at 1.50 Å (N–C–C 111°)", "C4": "3 C (1 at 1.38, 1 at 1.40 and 1 at 1.50 Å)", "C5 and C6": "1 H at 1.08 to 1.09 Å, 1 N at 1.34 Å and 1 C at 1.38 Å (N–C–C 120°)", "O": "2 H at 0.97 and 0.98 Å (102° apart)", "Cl1": "1 H at 2.12 Å (bonded to another atom) and 1 Cd at 2.65 Å", "Cl2": "2 H at 2.19 Å (bonded to other atoms) and 1 Cd at 2.71 Å", "Cl3": "3 H (1 at 2.47, 1 at 2.48 and 1 at 2.53 Å) (bonded to other atoms) and 1 Cd at 2.61 Å"}, "lowest_mixture_of_other_formulas": [{"formula": "NH4Cl", "space_group": "P-43m", "share_of_atoms": 0.367, "formation_energy_eV_per_atom": -0.706, "structure_is_from": "the Materials Project"}, {"formula": "C", "share_of_atoms": 0.225}, {"formula": "NH4CdCl3", "space_group": "Pnma", "share_of_atoms": 0.184, "formation_energy_eV_per_atom": -0.954, "structure_is_from": "the Materials Project"}, {"formula": "H2O", "space_group": "R-3", "share_of_atoms": 0.122, "formation_energy_eV_per_atom": -1.067, "structure_is_from": "the Materials Project"}, {"formula": "CH4", "space_group": "I-43m", "share_of_atoms": 0.102, "formation_energy_eV_per_atom": -0.258, "structure_is_from": "the Materials Project"}], "energy_above_that_mixture_meV_per_atom": 133}, "measured": ["Measured at 100 K: a = 7.707 Å, b = 7.784 Å, c = 9.601 Å, α = 81.52°, β = 82.72° and γ = 66.73° (Kefi et al., X-ray Structure Analysis Online, 2014; COD 1551653). The relaxed volume is 2.3% smaller. In the measured cell, the relaxed fractional coordinates put every atom but H within 0.13 Å of its measured place, and every H within 0.33 Å. A measured place of H is often rough, above all where it was found with X-rays, which hardly see H and put it too near the atom that it is bonded to."], "notes_on_the_results": {"notes": ["DFT reaches this structure both by itself and after a learned potential has taken the relaxation's first steps. No distortion of lower symmetry was looked for, except any that an order of spins or orbitals brings, so the crystal may be unstable against one.", "The strongest bonds, judged by their lengths, form separate C₆H₁₀N₂, CdCl₆ and H₂O groups, and the shortest contact between those is H–O at 1.66 Å. Between atoms other than H it is N–O at 2.69 Å.", "No moments survive from a start with parallel spins.", "The band gap is indirect, from a point near k = (0.17, −0.37, 0.12) to the zone-boundary point k = (0.5, 0.5, 0.5). The least direct gap lies at a point near k = (0.2, 0.58, 0.25). Here k is in the reciprocal axes of the conventional cell."]}, "run_times": {"relaxation_and_ground_state": ["The learned potential PET-MAD, first guess at the structure, which DFT may not use (49 atoms): 37 s on 4 vCPUs (AMD EPYC).", "r²SCAN+rVV10 single point, 2 runs (49 atoms, 3×3×3 k-mesh, spin-polarised): 11 to 14 s each on 16 vCPUs (AMD EPYC).", "r²SCAN+rVV10 relaxation, 3 runs (49 atoms): from 21 s (12 k-points, 11 steps) to 34 s (3×3×3 k-mesh, 14 steps) on 16 vCPUs (AMD EPYC), summing to 77 s.", "r²SCAN+rVV10 single point with band energies, 2 runs (49 atoms, 3×3×3 k-mesh): 11 s (bands at 38 k-points) and 32 s (bands at 108 k-points) on 16 vCPUs (AMD EPYC).", "Together these used 41 vCPU-minutes."]}}